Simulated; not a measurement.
{"material": "C2/m CoGe(100) on Fm-3m Al(111)", "family": "joints between two conductors", "design": {"substrate": "Al", "film": "CoGe", "fit": 1}, "method": "One abrupt interface between two stoichiometric slabs in vacuum, at 0 K, with the film strained to the substrate. Indices are on the axes of each space group's standard setting. Each crystal was relaxed beforehand in r²SCAN+rVV10 in VASP. The learned potential PET-MAD ranked its faces and endings, and with D3 chose the arrangement, and but for magnetic metals and some other magnets set the film's thinning and inner displacements and each slab's far face, which DFT holds as they are. r²SCAN+rVV10 in our DFT code (PAW, 480 eV, dipole correction) relaxed up to 6 Å on each side of the interface, and the same atoms of each slab alone, for up to three pairs of endings. The values are those of the pair with the highest work of separation less the cost of its two cuts, which is the potential's less what the bare slabs gain in DFT.", "check_against_measurements": {"summary": "The works were compared with published values for 30 pairs. The 6 pairs of solid elements, whose values rest on estimated surface energies, were 0.27 J/m² off (root mean square), but the 24 of a metal on a carbide, nitride or boride, mostly measured as liquid drops and then raised by 28% (the median by which the solid metals' calculated surface energies exceed their liquids' measured surface tensions), were 1.3 J/m² too high on average, and their differences hardly beat predicting none (1.15 against 1.26 J/m²). The work functions of 41 faces, nearly all of elements, were 0.31 eV off, and 0.11 eV too low on average. Works between other compounds, and the distance, are unchecked. About a fifth of the library was added after this comparison: most of its magnets, ordered alloys and semimetals, every crystal of over 24 atoms, and those with Pr, Nd or a noble gas.", "properties": {"work of separation": {"bar": "missed, with an error in a change of 1.18 J/m², against a bar of 0.45 and 1.44 for predicting no change", "least_change_taken_as_resolved": "1.45 J/m²"}, "contact potential": {"bar": "missed, with an error in a change of 0.41 eV, against a bar of 0.30 and 0.82 for predicting no change", "least_change_taken_as_resolved": "0.45 eV"}}}, "warnings": ["Nothing tests how far the two crystals would react in time, or whether this interface could be grown. Other faces, endings or oxygen contents can give very different values."], "substrate": {"formula": "Al", "space_group": "Fm-3m", "lattice_lengths_A": [3.978, 3.978, 3.978], "face": "(111)", "cells_in_the_ending": 1, "outer_planes_before_relaxing": "Al, Al at 2.3 Å", "bare_work_function_eV": 4.09}, "film": {"formula": "CoGe", "space_group": "C2/m", "lattice_lengths_A": [11.555, 3.704, 4.861], "face": "(100)", "cells_in_the_ending": 1, "outer_planes_before_relaxing": "CoGe, CoGe at 1.4 Å, Ge at 2.8 Å", "on_the_relaxed_bare_face": "each element's outermost atom lies at a depth of 0.0 Å for Ge and 0.4 Å for Co", "note": "The lattice lengths are the unstrained crystal's, and the bare levels the strained film's.", "bare_work_function_eV": 4.75}, "fit": "3 cells of CoGe(100) on 8 of Al(111), with [001] along [1-21], in 54.8 Å² and 120 atoms; the film is strained by +1.2% and +0.2% in the plane and −0.7% along its normal", "values": {"work_of_separation_J_per_m2": 2.72, "shortest_distance_across_A": 2.42, "contact_potential_eV": 0.66}, "standard_errors": {}, "definitions": {"work_of_separation_J_per_m2": "The energy to part the interface into two relaxed slabs, with the film still strained.", "shortest_distance_across_A": "The shortest distance between an atom of the substrate and one of the film.", "contact_potential_eV": "The film's work function less the substrate's, on the bare faces that join."}, "search": ["the learned potential PET-MAD, with D3's dispersion, relaxed 32 placings of 2 pairs of endings, and has a work of separation of 2.99 J/m² for this one", "CoGe ends, before relaxing and in one cell of its face, in CoGe, CoGe at 1.4 Å, Ge at 2.8 Å"], "other_endings": ["in the same DFT with CoGe ending in Ge, Co₂ at 0.8 Å, Ge at 1.6 Å, CoGe at 3.0 Å, which ranks 0.24 J/m² behind: contact potential +0.59 eV and work of separation 2.47 J/m², with a bare work function of 4.68 eV for CoGe and Co–Al nearest across (its joined cell's furthest atom, of Al, moved 0.69 Å)"], "bonding": "shortest distance across 2.42 Å (Co–Al, the film's atom first); contacts within 1.17 times their covalent radii and 0.7 Å of both atoms' shortest: Co–Al 23.7 per nm² at 2.42–2.66 Å, Ge–Al 12.8 per nm² at 2.58–2.70 Å", "structure": {"cell_A": [[0.0, 4.872, 0.0], [-11.251, 0.0, 0.0], [0.0, 0.0, 43.2]], "symbols": "Al Al Al Al Al Al Al Al Al Al Al Al Al Al Al Al Al Al Al Al Al Al Al Al Al Al Al Al Al Al Al Al Al Al Al Al Al Al Al Al Al Al Al Al Al Al Al Al Ge Co Co Ge Ge Co Co Ge Ge Co Co Ge Ge Co Co Ge Ge Co Co Ge Ge Co Co Ge Ge Co Co Ge Ge Co Co Ge Ge Co Co Ge Ge Co Co Ge Ge Co Co Ge Ge Co Co Ge Ge Co Co Ge Ge Co Co Ge Ge Co Co Ge Ge Co Co Ge Ge Co Co Ge Ge Co Co Ge", "substrate_atoms": 48, "positions_from_the_learned_potential_A": [[-7.03, 0.8, 7.18], [-8.44, 1.62, 9.5], [-8.44, -0.0, 11.8], [-7.03, 0.81, 14.09], [-8.45, 1.63, 16.37], [-8.5, 4.82, 18.49], [-8.44, 3.24, 7.18], [-9.84, 4.06, 9.5], [-9.84, 2.44, 11.8], [-8.44, 3.25, 14.09], [-9.84, 4.03, 16.33], [-9.84, 2.5, 19.0], [-4.22, 0.8, 7.18], [-5.62, 1.62, 9.5], [-5.63, -0.0, 11.8], [-4.22, 0.81, 14.09], [-5.6, 1.6, 16.43], [-5.93, 4.68, 19.36], [-5.63, 3.24, 7.18], [-7.03, 4.06, 9.5], [-7.03, 2.44, 11.8], [-5.63, 3.25, 14.09], [-6.98, 4.07, 16.38], [-7.07, 2.34, 18.59], [-1.41, 0.8, 7.18], [-2.81, 1.62, 9.5], [-2.81, -0.0, 11.8], [-1.41, 0.81, 14.09], [-2.84, 1.6, 16.43], [-2.5, 4.67, 19.38], [-2.81, 3.24, 7.18], [-4.22, 4.06, 9.5], [-4.22, 2.44, 11.8], [-2.81, 3.25, 14.09], [-4.22, 4.1, 16.39], [-4.22, 2.58, 18.61], [-9.85, 0.8, 7.18], [-11.25, 1.62, 9.5], [-11.25, 4.87, 11.8], [-9.84, 0.81, 14.09], [-11.24, 1.63, 16.37], [-11.19, 4.81, 18.49], [-0.0, 3.24, 7.18], [-1.4, 4.06, 9.5], [-1.41, 2.44, 11.8], [-0.0, 3.25, 14.09], [-1.46, 4.07, 16.38], [-1.37, 2.34, 18.59], [-7.97, 0.62, 36.02], [-9.85, 4.32, 35.33], [-9.85, 1.83, 35.38], [-7.97, 3.05, 34.7], [-9.84, 0.68, 33.31], [-9.84, 3.11, 33.16], [-7.97, 1.64, 32.03], [-7.97, 4.08, 31.88], [-9.84, 1.71, 30.59], [-7.97, 0.47, 29.8], [-7.97, 2.91, 29.8], [-9.84, 4.1, 29.01], [-7.97, 1.7, 27.71], [-7.97, 4.13, 27.57], [-9.84, 2.64, 26.37], [-9.84, 0.2, 26.23], [-7.96, 2.69, 24.94], [-9.84, 1.46, 24.14], [-9.84, 3.88, 24.16], [-7.97, 0.22, 23.47], [-9.84, 2.73, 22.04], [-9.84, 0.2, 21.95], [-8.03, 3.49, 20.49], [-8.01, 1.1, 20.8], [-0.47, 0.62, 36.02], [-2.34, 4.32, 35.33], [-2.34, 1.83, 35.38], [-0.47, 3.05, 34.7], [-2.34, 0.68, 33.31], [-2.34, 3.11, 33.16], [-0.47, 1.64, 32.03], [-0.47, 4.08, 31.88], [-2.34, 1.71, 30.59], [-0.47, 0.47, 29.8], [-0.47, 2.91, 29.8], [-2.34, 4.1, 29.01], [-0.47, 1.7, 27.71], [-0.47, 4.13, 27.57], [-2.34, 2.64, 26.37], [-2.34, 0.2, 26.23], [-0.47, 2.69, 24.94], [-2.34, 1.45, 24.14], [-2.34, 3.88, 24.14], [-0.47, 0.22, 23.47], [-2.29, 2.73, 22.03], [-2.32, 0.22, 21.89], [-0.4, 3.49, 20.49], [-0.43, 1.1, 20.8], [-4.22, 0.62, 36.02], [-6.09, 4.32, 35.33], [-6.09, 1.83, 35.38], [-4.22, 3.05, 34.7], [-6.09, 0.68, 33.31], [-6.09, 3.11, 33.16], [-4.22, 1.64, 32.03], [-4.22, 4.08, 31.88], [-6.09, 1.71, 30.59], [-4.22, 0.47, 29.8], [-4.22, 2.91, 29.8], [-6.09, 4.1, 29.01], [-4.22, 1.7, 27.71], [-4.22, 4.13, 27.57], [-6.09, 2.64, 26.37], [-6.09, 0.2, 26.23], [-4.22, 2.69, 24.92], [-6.09, 1.45, 24.14], [-6.1, 3.88, 24.13], [-4.22, 0.2, 23.42], [-6.15, 2.73, 22.03], [-6.12, 0.22, 21.89], [-4.22, 3.63, 20.75], [-4.22, 1.24, 20.84]], "relaxed_positions_A": [[-7.03, 0.8, 7.18], [-8.44, 1.62, 9.5], [-8.44, 0.0, 11.8], [-7.03, 0.81, 14.09], [-8.44, 1.66, 16.4], [-8.49, 4.82, 18.53], [-8.44, 3.24, 7.18], [-9.84, 4.06, 9.5], [-9.84, 2.44, 11.8], [-8.44, 3.25, 14.09], [-9.84, 4.04, 16.35], [-9.84, 2.51, 19.03], [-4.22, 0.8, 7.18], [-5.62, 1.62, 9.5], [-5.63, 0.0, 11.8], [-4.22, 0.81, 14.09], [-5.6, 1.63, 16.44], [-5.92, 4.68, 19.42], [-5.63, 3.24, 7.18], [-7.03, 4.06, 9.5], [-7.03, 2.44, 11.8], [-5.63, 3.25, 14.09], [-6.97, 4.09, 16.41], [-7.06, 2.36, 18.64], [-1.41, 0.8, 7.18], [-2.81, 1.62, 9.5], [-2.81, 0.0, 11.8], [-1.41, 0.81, 14.09], [-2.84, 1.63, 16.44], [-2.51, 4.68, 19.42], [-2.81, 3.24, 7.18], [-4.22, 4.06, 9.5], [-4.22, 2.44, 11.8], [-2.81, 3.25, 14.09], [-4.22, 4.11, 16.43], [-4.22, 2.56, 18.67], [-9.85, 0.8, 7.18], [-11.25, 1.62, 9.5], [-11.25, 4.87, 11.8], [-9.84, 0.81, 14.09], [-11.25, 1.66, 16.4], [-11.2, 4.82, 18.53], [-0.0, 3.24, 7.18], [-1.4, 4.06, 9.5], [-1.41, 2.44, 11.8], [0.0, 3.25, 14.09], [-1.46, 4.09, 16.41], [-1.38, 2.35, 18.64], [-7.97, 0.63, 36.09], [-9.85, 4.33, 35.41], [-9.85, 1.85, 35.45], [-7.97, 3.06, 34.77], [-9.84, 0.7, 33.38], [-9.84, 3.12, 33.23], [-7.97, 1.66, 32.1], [-7.97, 4.09, 31.95], [-9.84, 1.73, 30.66], [-7.97, 0.49, 29.87], [-7.97, 2.92, 29.87], [-9.84, 4.12, 29.08], [-7.97, 1.72, 27.78], [-7.97, 4.15, 27.64], [-9.84, 2.66, 26.44], [-9.84, 0.21, 26.3], [-7.97, 2.69, 25.01], [-9.84, 1.46, 24.19], [-9.84, 3.88, 24.22], [-7.97, 0.22, 23.52], [-9.84, 2.74, 22.1], [-9.84, 0.21, 22.02], [-8.02, 3.51, 20.56], [-8.0, 1.11, 20.85], [-0.47, 0.63, 36.09], [-2.35, 4.33, 35.41], [-2.35, 1.85, 35.45], [-0.47, 3.06, 34.77], [-2.34, 0.7, 33.38], [-2.34, 3.12, 33.23], [-0.47, 1.66, 32.1], [-0.47, 4.09, 31.95], [-2.34, 1.73, 30.66], [-0.47, 0.49, 29.87], [-0.47, 2.92, 29.87], [-2.34, 4.12, 29.08], [-0.47, 1.72, 27.78], [-0.47, 4.15, 27.64], [-2.34, 2.66, 26.44], [-2.34, 0.21, 26.3], [-0.47, 2.69, 25.01], [-2.34, 1.46, 24.2], [-2.34, 3.88, 24.2], [-0.47, 0.22, 23.52], [-2.29, 2.74, 22.1], [-2.33, 0.23, 21.96], [-0.42, 3.5, 20.56], [-0.43, 1.11, 20.85], [-4.22, 0.63, 36.09], [-6.1, 4.33, 35.41], [-6.1, 1.85, 35.45], [-4.22, 3.06, 34.77], [-6.09, 0.7, 33.38], [-6.09, 3.12, 33.23], [-4.22, 1.66, 32.1], [-4.22, 4.09, 31.95], [-6.09, 1.73, 30.66], [-4.22, 0.49, 29.87], [-4.22, 2.92, 29.87], [-6.09, 4.12, 29.08], [-4.22, 1.72, 27.78], [-4.22, 4.15, 27.64], [-6.09, 2.66, 26.44], [-6.09, 0.21, 26.3], [-4.22, 2.69, 25.0], [-6.09, 1.46, 24.2], [-6.1, 3.88, 24.2], [-4.22, 0.2, 23.49], [-6.15, 2.74, 22.1], [-6.11, 0.23, 21.96], [-4.22, 3.64, 20.83], [-4.22, 1.25, 20.89]], "largest_force_eV_per_A": 0.015}, "run_times": ["structure search with the learned potential PET-MAD and D3 (120 atoms): 169 s on 16 vCPUs (Intel Xeon).", "r²SCAN+rVV10 relaxation of a slab in our DFT code, 5 runs (48 to 120 atoms): 19 to 595 s each on 16 vCPUs (AMD EPYC, Intel Xeon).", "r²SCAN+rVV10 single point of a slab in our DFT code, 5 runs (48 to 120 atoms): 26 to 493 s each on 16 vCPUs (AMD EPYC, Intel Xeon)."]}